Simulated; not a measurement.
{"formula": "Gd2Ni3Si5", "space_group": "Ibam", "property": "orbital make-up of the electronic states", "method": {"name": "r²SCAN, with Löwdin's projections of the states", "program": "our DFT code", "known_error": "In our tests on 61 crystals, our DFT code and VASP agreed within 0.05 eV on a centre and 1 point on a share nine times in ten, but another choice of orbitals often changes a share by 10 to 60% of itself, and typically moves a centre by 0.1 eV, or by 0.3 for an early metal's d and 0.7 for a metal's p."}, "notes": ["Our DFT code projects the states on free atoms' orbitals, made orthogonal by Löwdin's method, and our own script averages over energy, so counts and shares are approximate.", "A shell's centre is the mean energy of the middle 80% of its filled states, over all its element's atoms, and its marks are the means around their 10% and 90% points. Its count includes its share of the bonds, so a formally empty shell has one too.", "r²SCAN puts Gd's filled 4f states about 3 eV too high, and its empty ones too low.", "Energies are from the Fermi level, and states are counted down to −12 eV, or −17 for Gd 5d and Si 3p. A shell may have gaps between its marks, so its centre is a mean and needn't be a level. Weight in a distant band can pull a mark far out, and the centre too.", "Densities of states are of both spins, and are converged to about 5%, except beside narrow peaks and in dips. Those at the Fermi level are averaged over about 0.1 eV, so beside a steep edge they take in its tail.", "The rest of the states lies in shells that aren't named, such as most elements' outer s, or in no orbital, as between the atoms. Most metals' empty p shells aren't projected on, so their neighbours' counts and shares take in part of that weight.", "The d shell of Gd is wide enough to take in part of the neighbours' states, so its weight in the filled states and at the Fermi level can be too high.", "These states are calculated without spin–orbit coupling, which would split Gd 4f.", "The remaining notes are on the crystal's structure and ground state.", "r²SCAN can choose the wrong magnetic order in a metal."], "caution": "The crystal's structure or ground state is in some doubt; see the notes after the results.", "structure": {"cell": {"a": 9.556, "b": 11.134, "c": 5.658}, "sites": [["Gd", "8j", 0.2373, 0.3693, 0], ["Ni", "4a", 0, 0, 0.25], ["Ni", "8j", 0.1126, 0.6332, 0], ["Si", "4b", 0.5, 0, 0.25], ["Si", "8g", 0, 0.236, 0.25], ["Si", "8j", 0.1496, 0.1081, 0]], "relaxed_in": "r²SCAN", "starting_structure": "a calculated one from the Open Quantum Materials Database"}, "values": {"filled_shells": {"Gd 5d": {"electrons_per_atom": 2.5, "centre_eV": -3.33, "lower_mark_eV": -8.7, "upper_mark_eV": -0.7}, "Gd 4f": {"electrons_per_atom": 7.1, "centre_eV": -5.09, "lower_mark_eV": -5.2, "upper_mark_eV": -4.9}, "Ni 3d": {"electrons_per_atom": 8.9, "centre_eV": -2.76, "lower_mark_eV": -4.3, "upper_mark_eV": -1.4}, "Si 3p": {"electrons_per_atom": 2.9, "centre_eV": -4.18, "lower_mark_eV": -8.4, "upper_mark_eV": -1.3}}, "states_at_the_fermi_level_per_eV_per_atom": 0.25, "mean_states_per_eV_per_atom_in_ranges_from_the_fermi_level": {"−1.5 to 0 eV": 0.43, "−0.3 to 0 eV": 0.27, "0 to 0.3 eV": 0.27, "0 to 1.5 eV": 0.33}, "shares_at_the_fermi_level_percent": {"Si 3p": 32, "Ni 3d": 31, "Gd 5d": 22, "Gd 4f": 3, "the rest": 12}, "states_at_the_fermi_level_per_eV_per_atom_of_its_element": {"Gd 5d": 0.28, "Gd 4f": 0.035, "Ni 3d": 0.26, "Si 3p": 0.16}}, "ground_state": {"method": "r²SCAN", "program": "our DFT code", "energy_above_hull_meV_per_atom": 0, "magnetic_order": "antiferromagnetic", "kind_of_order_is_decided_in_this_method": false}, "notes_on_the_results": {"notes": ["Within 1.5 eV of the Fermi level the density of states, per eV and atom and averaged over about 0.1 eV, is highest (0.75) at the upper end of that range. Within 1.5 eV of the Fermi level it is lowest (0.21) at +0.50 eV.", "The remaining notes are on the crystal's structure and ground state.", "The magnetic order is undecided, since the lowest states are too close to rank with confidence."]}, "run_times": {"this_property": ["Our DFT code, r²SCAN single point with density of states (40 atoms, 112 k-points, 504-point k-mesh for the density of states, spin-polarised): 8.2 min on 16 vCPUs (AMD EPYC)."]}}